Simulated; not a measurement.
{"formula": "AsOF", "space_group": "P2_1", "property": "Pockels effect", "method": {"name": "r²SCAN perturbation theory for χ⁽²⁾, the Raman tensors and the Born charges, and r²SCAN+rVV10 finite displacements for the vibrations at Γ, in a clamped cell at 0 K and at low optical frequency", "program": "The DFT code, with our own scripts for combining those by Veithen, Gonze and Ghosez's formula", "known_error": "In our tests on ten bulk crystals with gaps over 1.5 eV in r²SCAN, a main entry was typically 16% from the measured one and 0.6 to 1.3 times it, but three or four times off against films of AlN and GaN, and other entries were rougher."}, "notes": ["r is in Voigt's notation, with x along a, y along b and z normal to both. Symmetry gives the entries that aren't listed, and all change sign in the inverted crystal.", "Each largest value is over all polarisations of the light and directions of the field. The field's sense, which isn't given, is the one that makes r positive, and its parts' signs follow that.", "A field E changes the refractive index n by −n³rE/2.", "The electrons' and the ions' parts are given for the six largest entries only.", "The remaining notes are on the crystal's structure and ground state.", "The gap in r²SCAN+rVV10 is typically 20 to 30% too narrow, by our tests."], "structure": {"cell": {"a": 4.091, "b": 4.363, "c": 5.549, "beta": 104.79}, "sites": [["As", "2a", 0.165, 0, 0.2008], ["O", "2a", 0.1936, 0.6926, 0.9973], ["F", "2a", 0.1056, 0.2955, 0.6533]], "relaxed_in": "r²SCAN+rVV10", "starting_structure": "a calculated one from the Alexandria database"}, "values": {"largest_r_pm_per_V": 1.53, "largest_n3r_pm_per_V": 7.52, "largest_n3r_over_the_permittivity_along_the_field_pm_per_V": 1.52, "of_the_largest_r": {"light_polarised": "at θ = 59° from z and φ = 0° from x", "field": "along b", "electrons_part_pm_per_V": -0.11, "ions_part_pm_per_V": 1.64, "clamped_permittivity_along_the_field": 6.8, "vibrations_that_give_most": [{"frequency_cm-1": 190, "part_pm_per_V": 1.12, "kinetic_energy": "47% on As, 27% on F and 26% on O"}, {"frequency_cm-1": 501, "part_pm_per_V": 0.95, "kinetic_energy": "81% on O and 18% on As"}, {"frequency_cm-1": 319, "part_pm_per_V": -0.74, "kinetic_energy": "50% on As, 28% on O and 22% on F"}]}, "of_the_largest_n3r": {"light_polarised": "at θ = 56° from z and φ = 120° from x", "field": "at θ = 39° from z and φ = 136° from x", "refractive_index": 1.727, "r_pm_per_V": 1.46, "electrons_part_pm_per_V": -0.18, "ions_part_pm_per_V": 1.64, "vibrations_that_give_most": [{"frequency_cm-1": 564, "part_pm_per_V": 0.79, "kinetic_energy": "65% on F, 23% on As and 12% on O"}, {"frequency_cm-1": 293, "part_pm_per_V": 0.37, "kinetic_energy": "68% on As and 26% on F"}]}, "of_the_largest_n3r_over_the_permittivity": {"light_polarised": "at θ = 56° from z and φ = 118° from x", "field": "at θ = 52° from z and φ = 162° from x", "refractive_index": 1.729, "r_pm_per_V": 1.35, "electrons_part_pm_per_V": -0.14, "ions_part_pm_per_V": 1.49, "clamped_permittivity_along_the_field": 4.57, "vibrations_that_give_most": [{"frequency_cm-1": 564, "part_pm_per_V": 0.89, "kinetic_energy": "65% on F, 23% on As and 12% on O"}, {"frequency_cm-1": 293, "part_pm_per_V": 0.35, "kinetic_energy": "68% on As and 26% on F"}]}, "r_pm_per_V": {"r52": 1.05, "r63": 0.93, "r12": 0.91, "r43": -0.72, "r41": 0.66, "r22": -0.46, "r32": -0.24, "r61": -0.23}, "electrons_parts_pm_per_V": {"r52": -0.09, "r63": -0.08, "r12": -0.1, "r43": 0.15, "r41": -0.08, "r22": 0.07}, "ions_parts_pm_per_V": {"r52": 1.13, "r63": 1.01, "r12": 1.01, "r43": -0.87, "r41": 0.74, "r22": -0.53}, "refractive_indices_for_light_polarised": {"at θ = 75° from z and φ = 0° from x": 1.623, "along c": 1.685, "along b": 1.778}}, "ground_state": {"method": "r²SCAN+rVV10", "program": "dft", "energy_above_hull_meV_per_atom": 10, "magnetic_order": "none"}, "notes_on_the_results": {"notes": ["The electrons' response keeps r²SCAN's own gap, which is about 4.6 eV on its k-mesh, though a mesh can miss the band edges. The cell is clamped, as above its acoustic resonances, so the part that a piezoelectric strain adds is left out.", "The remaining notes are on the crystal's structure and ground state.", "The crystal's relaxation began in space group P1 with 6 atoms in the primitive cell, and ended within 0.03 Å of the higher symmetry of space group P2_1.", "The crystal lies 10 meV per atom above another structure of this formula, one from Alexandria in space group Cc."]}, "run_times": {"this_property": ["r²SCAN DFPT Raman tensors and χ⁽²⁾ with their ground state (6 atoms, 48 k-points, 6×6×6 k-mesh for the field's response in a reduced basis): 6.9 min on 16 vCPUs (Intel Xeon).", "r²SCAN+rVV10 finite-difference Γ-point phonons with their ground state (6 atoms, 96 k-points): 3.4 min on 16 vCPUs (AMD EPYC).", "r²SCAN DFPT permittivity and Born charges with their ground state (6 atoms, 96 k-points, 192-point k-mesh for the field's response in a reduced basis, 384-point k-mesh for the sum of the electric susceptibility): 74 s on 16 vCPUs (Intel Xeon).", "Together these used 3.1 vCPU-hours."]}}